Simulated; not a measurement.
{"property": "capture of carriers at a defect's level", "host": "SiGe, ordered as zinc blende (the real alloy is random)", "formula": "SiGe", "space_group": "F-43m", "defect": "N on a site of Si", "symbol": "N_Si", "level": "(+1/0)", "series": ["Capture at the levels of N_Si in SiGe, ordered as zinc blende (the real alloy is random)", "Capture at the (+1/0) level of N_Si in SiGe, ordered as zinc blende (the real alloy is random), alone and with a neighbouring defect", "Capture at the (+1/0) level of defects on a site of Si in SiGe, ordered as zinc blende (the real alloy is random)", "Capture at the (+1/0) level of N on a group-IV site, in several hosts"], "method": "Every value is calculated by DFT, and not measured, in our plane-wave PAW DFT code. Each is under its method's name: the screened hybrid HSE06; DD-r²SCAN, which is r²SCAN with a share of 1/ε∞ = 0.081 of unscreened exact exchange; the middle-range hybrid HISS; or plain r²SCAN, whose gap is too narrow. The cell has 216 sites, on r²SCAN's lattice, with a shifted 2×2×2 k-mesh and smooth cutoffs centred on 480 eV (HSE06 and HISS) and 510 eV (DD-r²SCAN and r²SCAN). The defect's runs and the band edges take large frozen cores for Ge. Each charge's start came from a search of many sites, shapes and spins in r²SCAN and HSE06. HSE06 relaxed those starts. To find two states that a downhill path joins, one charge's structure is then given the other charge and relaxed. Each method relaxed both states at those spins, and followed each along the line through the minima, with closed shells kept unpolarised. Lower electronic states were searched for at both minima's structures, and not at the other points. The points take a looser SCF tolerance than the default, which moved a test's energy by under 0.2 meV. Where the carrier leaves its orbital on the defect, the difference of the two curves is extended as a straight line. Levels have Kumagai and Oba's correction (Phys. Rev. B 89, 195205), and count from that method's own band edges. Cross-sections follow Alkauskas, Yan and Van de Walle (Phys. Rev. B 90, 075202), on each method's anharmonic curves. All take HSE06's electron–phonon coupling with the bands within 26 meV of the edge, uncorrected for the cell's charge, and a point charge's Sommerfeld factor at HSE06's harmonic mean mass. That analysis is by our own code. There is no spin–orbit coupling, dispersion term, vibrational entropy or narrowing of the gap by vibrations.", "lab_check": {"result": "This kind missed most of the marks that were set before it was compared with measurements. Only its levels passed. The figures are HSE06's, mostly for Si, Ge and GaN, and no gate oxide or silicon nitride was checked.", "levels": "Passed in HSE06 and DD-r²SCAN, and missed in the other two. 55 of 57 were found, and missed by 0.13 eV on average (10% of the gap), and by up to 0.67. DD-r²SCAN's missed by 0.13, HISS's by 0.18 and r²SCAN's by 0.28. Differences within a host missed by 0.14 eV, which is 90% of their mean size, though those over 0.2 eV had the right sign in 93% of pairs. The only three in oxides (Ga₂O₃ and ZnO) were all about 0.4 eV too shallow (34 to 71% of their depth). HSE06's gaps of GaN and AlN are 8% too narrow, and the other hybrids' 5 to 16% too wide. Oxides' gaps may be further off.", "relaxation_energies": "Missed. 20 were too large by 0.17 eV on average (53% of the measured mean), as an offset and not a factor, and the other hybrids' were larger still. In GaN about 0.07 eV of that comes from how the measured ones are defined. Changes within a host were good to 28%, and those over 0.1 eV had the right sign in 96% of pairs. Ten phonon energies were 37% too low, largely as they leave out the ions beyond the cell.", "light": "Missed. All 16 energies were too low, by 0.45 eV on average (17%; DD-r²SCAN's missed by 12% and HISS's by 11%) and by up to 1.3 in ZnO, though changes over 0.2 eV within a host all had the right sign. Ten widths in GaN were within 11% on average, but their order was unreliable.", "cross_sections": "Missed badly. 30 of 44 got a value. The 16 that release under three times their relaxation energy were off by a median factor of 10, and by up to 10⁵. The other 14 were off by a median factor of about 6,000, and by up to 10¹⁰ or more, nearly all too low, as were all 7 at attractive centres.", "barriers": "Missed. The cross-sections' own had a value for only 11, which missed by 0.02 eV on average, or as much as their size. Of the 16 classical barriers on the curves, 8 were under 0.1 eV, and the rest were 0.12 to 2.3 eV. So a high barrier or a small cross-section here doesn't show that the real capture is slow."}, "known_error": "A random sample, of 69 levels of 25 defects, was repeated in HSE06 in a cell about twice as large, at one k-point. In gaps over 2 eV the levels moved by 0.3% of the gap on average, the relaxation energies by 1.5% of their mean and the barriers by 5% of theirs. In narrower gaps those were 1.3%, 7% and 27%, the last mostly in a few cases. Cross-sections typically moved under twofold, but at worst by over 10⁵ (in Ge). By the later, fuller set of those repeats, about one in nine distances between the minima, and one in seven Huang–Rhys factors, moved by 10% or more. Searching 26 crossings in all coordinates changed their barriers by about 20% of their mean, and lowered 5 by over 0.1 eV. In a small cell, VASP's HSE06 repeated 172 sums of the two relaxation energies to 0.3% of their mean in the wider gaps, and to 0.5% in the narrower. In one more it ended in another electronic state, and was 55% higher. A barrier that rests on an extended curve is rough. Searching 47 defects again, with three times the random moves, found a state that was over 0.1 eV lower at 5 of their 154 stable charges (3%), all in oxides.", "definitions": "Q is the mass-weighted distance along the straight line from the higher charge's minimum (x = 0) to the lower's (x = 1). A charge's relaxation energy is its energy at the other's structure above its own minimum. Its phonon energy is from the cell's curvature along Q about that minimum, and its Huang–Rhys factor counts the phonons in its relaxation. A barrier on the curves is the least classical energy at which the two states meet, with the carrier at its band's edge. Tunnelling or a crossing off the line can make a real activation energy far lower, and a repulsive centre's field adds to it. Marcus's is (released − λ)²/4λ, for the mean relaxation energy λ, where the two are within twofold. A capture is inverted if it releases more than the final charge's relaxation energy. Light's energies are vertical ones, between the level and that band's edge. They're given where they lie in the gap and both charges keep the carrier on the defect, and don't show that it glows. A width is at half height, for a Gaussian. It takes one vibration along the line for all those in the cell, and so is narrower than they would give wherever soft and stiff ones both take part. A cross-section is for direct capture by many phonons alone, into one final structure, and is the coefficient over √(3kT/m), with the density-of-states mass. It leaves out capture through excited or hydrogen-like states, other vibrations, Auger capture and light, so a real one can be far larger. The carrier is taken to be in its band, though many oxides trap holes by themselves. A host's atom between the sites, with an empty site beside it, has sometimes just swung aside by about 1 Å, with its bonds whole. A small v is a vacancy.", "band_gap_eV": {"HSE06": 1.09, "DD-r²SCAN": 1.1, "HISS": 1.35, "r²SCAN": 0.77}, "level_above_valence_band_eV": {"HSE06": 0.53, "DD-r²SCAN": 0.45, "HISS": 0.79, "r²SCAN": 0.25}, "distance_between_the_minima_u½Å": {"HSE06": 0.68, "DD-r²SCAN": 0.68, "HISS": 0.67, "r²SCAN": 0.66}, "longest_move_of_an_atom_Å": {"HSE06": 0.02, "DD-r²SCAN": 0.02, "HISS": 0.02, "r²SCAN": 0.02}, "states": [{"charge": 1, "net_spin_μB": 0, "structure_in_HSE06": "One N lies on a 4-fold site of Si, with 4 Ge at 2.11 to 2.12 Å.", "relaxation_energy_eV": {"HSE06": 0.04, "DD-r²SCAN": 0.04, "HISS": 0.04, "r²SCAN": 0.04}, "phonon_energy_meV": {"HSE06": 27, "DD-r²SCAN": 27, "HISS": 28, "r²SCAN": 27}, "Huang_Rhys_factor": {"HSE06": 1.5, "DD-r²SCAN": 1.5, "HISS": 1.5, "r²SCAN": 1.4}}, {"charge": 0, "net_spin_μB": 1, "structure_in_HSE06": "One N lies on a 4-fold site of Si, with 4 Ge at 2.12 Å.", "relaxation_energy_eV": {"HSE06": 0.04, "DD-r²SCAN": 0.04, "HISS": 0.04, "r²SCAN": 0.04}, "phonon_energy_meV": {"HSE06": 27, "DD-r²SCAN": 27, "HISS": 28, "r²SCAN": 27}, "Huang_Rhys_factor": {"HSE06": 1.5, "DD-r²SCAN": 1.5, "HISS": 1.5, "r²SCAN": 1.4}}], "electron_capture": {"reaction": "N_Si(+1) + e⁻ → N_Si(0)", "centre": "attractive", "energy_released_eV": {"HSE06": 0.57, "DD-r²SCAN": 0.65, "HISS": 0.56, "r²SCAN": 0.52}, "barrier_rests_on_an_extended_curve_in": "HSE06, HISS and r²SCAN", "barrier_on_the_curves_eV": {"HSE06": 2.02, "DD-r²SCAN": "over 2.5", "HISS": 1.81, "r²SCAN": 1.84}, "Marcus's_barrier_eV": {"HSE06": 1.78, "DD-r²SCAN": 2.33, "HISS": 1.62, "r²SCAN": 1.59}, "emitted_light_eV": {"HSE06": 0.53, "DD-r²SCAN": 0.61, "HISS": 0.52, "r²SCAN": 0.48}, "its_width_at_0_K_eV": {"HSE06": 0.08, "DD-r²SCAN": 0.08, "HISS": 0.08, "r²SCAN": 0.07}, "absorbed_light_that_frees_the_carrier_eV": {"HSE06": 0.6, "DD-r²SCAN": 0.69, "HISS": 0.6, "r²SCAN": 0.56}, "doubts_on_the_cross_section": "In HSE06 the capture releases over three times its relaxation energy, where one vibration gives far too little, and other routes usually take over. An attractive centre often captures much faster through its hydrogen-like states.", "direct_multiphonon_cross_section_at_300_K_cm²": {"HSE06": "under 1e-24", "DD-r²SCAN": "under 1e-24", "HISS": "under 1e-24", "r²SCAN": "under 1e-24"}, "in_HSE06": {"coupling_eV_per_u½Å": 0.011, "coupling_taken_at": "N_Si(0)", "Sommerfeld_factor_at_300_K": 6.7}}, "hole_capture": {"reaction": "N_Si(0) + h⁺ → N_Si(+1)", "centre": "neutral", "energy_released_eV": {"HSE06": 0.53, "DD-r²SCAN": 0.45, "HISS": 0.79, "r²SCAN": 0.25}, "barrier_on_the_curves_eV": {"HSE06": 1.55, "DD-r²SCAN": 1.11, "HISS": "over 2.5", "r²SCAN": 0.32}, "Marcus's_barrier_eV": {"HSE06": 1.52, "DD-r²SCAN": 1.07, "HISS": "over 2.5", "r²SCAN": 0.32}, "emitted_light_eV": {"HSE06": 0.49, "DD-r²SCAN": 0.41, "HISS": 0.75, "r²SCAN": 0.22}, "its_width_at_0_K_eV": {"HSE06": 0.08, "DD-r²SCAN": 0.08, "HISS": 0.08, "r²SCAN": 0.07}, "absorbed_light_that_frees_the_carrier_eV": {"HSE06": 0.57, "DD-r²SCAN": 0.49, "HISS": 0.84, "r²SCAN": 0.29}, "doubts_on_the_cross_section": "In HSE06 the capture releases over three times its relaxation energy, where one vibration gives far too little, and other routes usually take over. The coupling along the line is very weak, as it is where symmetry forbids it, so other vibrations, or a band just past the edge, may carry the capture.", "direct_multiphonon_cross_section_at_300_K_cm²": {"HSE06": "under 1e-24", "DD-r²SCAN": "under 1e-24", "HISS": "under 1e-24", "r²SCAN": 5.9e-23}, "in_HSE06": {"coupling_eV_per_u½Å": 0.0, "coupling_taken_at": "N_Si(+1)", "Sommerfeld_factor_at_300_K": 1.0}}, "agreement_between_methods": {"the_level_lies": {"in the gap's lower half": "HSE06, DD-r²SCAN and r²SCAN", "in the gap's upper half": "HISS"}, "the_lower_barrier_on_the_curves_is": {"the hole's": "HSE06, DD-r²SCAN and r²SCAN", "the electron's": "HISS"}, "the_electron's_capture_is": {"inverted": "HSE06, DD-r²SCAN, HISS and r²SCAN"}, "the_hole's_capture_is": {"inverted": "HSE06, DD-r²SCAN, HISS and r²SCAN"}, "range_of_λ_among_the_hybrids_as_percent_of_its_mean": 5}, "atoms_in_HSE06": {"orbital_that_takes_the_carrier": "By Löwdin's projections at x = 0.5 and one k-point, which can make like atoms differ, it has 12% on N1 (mostly s), 11% on Ge4 (mostly p), 11% on Ge2 (mostly p), 11% on Ge1 (mostly p) and 9% on Ge3 (mostly p), and 10% on the half of the atoms that is furthest from the defect.", "bonds_and_near_distances_that_change_most_Å_from_+1_to_0": ["Ge3–Si3 2.455 → 2.439", "Ge3–Si2 2.455 → 2.439", "Ge4–Si5 2.455 → 2.439", "Si6–Ge2 2.455 → 2.439", "Ge4–Si4 2.455 → 2.439", "Ge3–Si1 2.455 → 2.439"], "columns": "atom | place at x = 0, in Å from the defect's middle | move to x = 1, in Å | moments at x = 0 and 1, in μB", "nearest_atoms": ["N1 | 0.00 0.00 0.00 | 0.00 0.00 0.00 | 0.00 0.07", "Ge1 | 1.22 -1.22 1.22 | 0.00 0.00 0.00 | 0.00 0.09", "Ge2 | -1.22 -1.22 -1.22 | 0.00 0.00 0.00 | 0.00 0.09", "Ge3 | -1.22 1.22 1.22 | 0.00 0.00 0.00 | 0.00 0.09", "Ge4 | 1.22 1.22 -1.22 | 0.00 0.00 0.00 | 0.00 0.09", "Si1 | -2.71 -0.03 2.71 | 0.00 0.02 0.00 | 0.00 0.02", "Si2 | 0.03 2.71 2.71 | -0.02 0.00 0.00 | 0.00 0.02", "Si3 | -2.71 2.71 -0.03 | 0.00 0.00 0.02 | 0.00 0.02", "Si4 | 2.71 2.71 0.03 | 0.00 0.00 -0.02 | 0.00 0.02", "Si5 | -0.03 2.71 -2.71 | 0.02 0.00 0.00 | 0.00 0.02", "Si6 | -2.71 0.03 -2.71 | 0.00 -0.02 0.00 | 0.00 0.02"]}, "curves_in_HSE06": {"columns": "x | Q in u½Å | the cell's energy in eV above its own minimum, of N_Si(+1) | of N_Si(0). Brackets mark a point that the curve leaves out, as one charge's electrons are changing their state there or before it, and a dash one that wasn't obtained.", "points": ["-8.40 | -5.69 | 2.592 | (3.203)", "-6.11 | -4.14 | 1.394 | 1.877", "-3.97 | -2.69 | 0.595 | 0.931", "-1.90 | -1.28 | 0.138 | 0.322", "0.00 | 0.00 | 0.000 | 0.039", "0.50 | 0.34 | 0.010 | 0.010", "1.00 | 0.68 | 0.039 | 0.000", "2.90 | 1.96 | 0.331 | 0.142", "4.88 | 3.31 | 0.951 | 0.604", "6.89 | 4.67 | 1.908 | 1.404", "8.98 | 6.08 | 3.269 | 2.604"]}, "host_crystal": {"primitive_cell_Å": ["2.7734 -2.7734 0.0000", "-2.7734 0.0000 -2.7734", "2.7734 2.7734 0.0000"], "supercell_matrix": [[3, 6, 3], [3, 0, 3], [3, 0, -3]], "nearest_image_Å": 16.6, "means_over_directions_in_HSE06": {"optical_permittivity": 12.37, "static_permittivity": 12.4}, "masses_of_one_band_and_valley_in_HSE06": {"electron": {"density_of_states": 0.33, "harmonic_mean": 0.26}, "hole": {"density_of_states": 0.46, "harmonic_mean": 0.16}}}, "run_times": ["HSE06 relaxation and search for lower electronic states in our DFT code, 2 runs (216 atoms): 38 to 48 s each on one H200.", "HSE06 relaxation and search for lower electronic states in our DFT code (216 atoms): 56 s on one H100.", "HSE06 in our DFT code: both charges' relaxations, the points of both curves, and the searches for lower electronic states (216 atoms): 399 s on one H200.", "HSE06 relaxation of the perfect supercell, and band edges in the primitive cell, in our DFT code (216 atoms): 21 s on one H200.", "HSE06 electron–phonon couplings with the band edges in our DFT code (216 atoms): 469 s on one H200.", "DD-r²SCAN in our DFT code: both charges' relaxations, the points of both curves, and the searches for lower electronic states (216 atoms): 568 s on one H200.", "DD-r²SCAN relaxation of the perfect supercell, and band edges in the primitive cell, in our DFT code (216 atoms): 23 s on one H200.", "HISS in our DFT code: both charges' relaxations, the points of both curves, and the searches for lower electronic states (216 atoms): 418 s on one H200.", "HISS relaxation of the perfect supercell, and band edges in the primitive cell, in our DFT code (216 atoms): 36 s on one H200.", "r²SCAN in our DFT code: both charges' relaxations, the points of both curves, and the searches for lower electronic states (216 atoms): 3,001 s on 32 vCPUs (AMD EPYC).", "r²SCAN relaxation of the perfect supercell, and band edges in the primitive cell, in our DFT code (216 atoms): 63 s on 32 vCPUs (AMD EPYC)."]}